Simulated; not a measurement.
{"formula": "EuUO3", "space_group": "Pnma", "property": "magnetic ordering temperature, exchange couplings and magnons", "method": {"name": "r²SCAN+U (U = 5.4 eV on Eu and 1 eV on U) linear response, with a classical Monte Carlo", "program": "The DFT code and UppASD 6.0.2", "known_error": "In our tests its ordering temperature was within a fifth of the measured one for two antiferromagnetic insulators of Eu, but up to nearly twice it for two ferromagnetic ones and for MnF₂, and 14 to 41% too low for 9 of 12 insulators of 3d elements."}, "notes": ["The spins are turned slightly, with all the electrons free to relax, and the energy is mapped on E = −Σ J e·e over pairs of unit vectors, so a positive J favours parallel spins.", "The response is on a k-mesh of 64 points, with 212 empty bands and a smearing of 0.05 eV.", "The Curie–Weiss temperature is much rougher than an ordering temperature, and can have the wrong sign where couplings compete.", "The model leaves out the spins' dipolar energy, which matters where they order at a few kelvin.", "With a U the couplings and magnons may still be too strong. Classical spins order too low, which can hide that in the temperature.", "The remaining notes are on the crystal's structure and ground state.", "r²SCAN can make the volume of a compound of divalent Eu 5% too small.", "The ground state's moments on uranium are the spins alone, without the orbital moments that spin–orbit coupling brings. The real moments on uranium, and their order, may be quite different, or they may vanish.", "r²SCAN puts europium's filled 4f states too high, so the real gap may be much wider than r²SCAN's.", "The ground state's two gaps alone don't show whether spin–orbit coupling has inverted the bands.", "With spin–orbit coupling a gap in r²SCAN+U is usually too narrow, unless the bands are inverted, so it needn't be nearer the real one than the gap without.", "r²SCAN+U can choose the wrong magnetic order, or give one to a crystal that really has none."], "caution": "Some of these results are doubtful; see the notes after them.", "values": {"curie_temperature_K": null}, "structure": {"cell": {"a": 6.151, "b": 8.576, "c": 6.013}, "sites": [["Eu", "4c", 0.0494, 0.25, 0.4853], ["U", "4a", 0, 0, 0], ["O", "4c", 0.4473, 0.25, 0.6246], ["O", "8d", 0.1975, 0.5643, 0.6973]], "relaxed_in": "r²SCAN+U (U = 1 eV on uranium)", "starting_structure": "a calculated one from the Materials Project"}, "ground_state": {"method": "r²SCAN+U", "program": "dft", "energy_above_hull_meV_per_atom": 29, "magnetic_order": "ferromagnetic"}, "notes_on_the_results": {"notes": ["Because of the f moments of U, none of the figures below is given as a value.", "In this calculation it is an insulator. Its spins are Eu 6.98 and U 2.02 μB, with what they induce around them. Spin–orbit coupling is left out, and the functional describes the f moments of U badly, so what follows may be far from the truth.", "The chief couplings in meV, each with the first atom's number of such neighbours: Eu–U +1.98 (2 at 3.50 Å), +2.03 (2 at 3.63 Å), +1.04 (2 at 3.78 Å), +0.77 (2 at 4.00 Å); Eu–Eu −0.04 (2 at 4.18 Å), +0.12 (4 at 5.79 Å); U–U +1.80 (4 at 4.30 Å), +0.70 (2 at 4.30 Å).", "All of one atom's couplings add up to: Eu +12.4, U +20.5 meV. The model fades them out between 7 and 14 Å, and each sum is of the faded ones, though the chief couplings are given whole.", "In the model this order is stable against every small turn, so no spiral, canting or other order lies lower.", "In a classical Monte Carlo (UppASD) it orders at 51 K, against 66 K in mean field. The Curie–Weiss temperature is +29 K for these classical spins.", "Magnons, by UppASD's linear spin-wave theory without anisotropy: their band is 29 meV wide, and the stiffness D of ħω = Dq² is 18 meV Å², the geometric mean of three principal values that run from 16 to 20. That is an exchange stiffness A of 0.84 pJ/m.", "In our tests this response put near neighbours' couplings up to about 4 meV too far in favour of the order that it started from. With couplings as weak as these, that can decide whether the order is stable, and raise its temperature and its magnons' energies and speeds.", "With the same couplings, quantum spins that all had one S would have mean-field and Curie–Weiss temperatures (S + 1)/S times as large as these classical ones. But the model's moments differ in size, and if the real spins do too, no such factor holds."]}, "run_times": {"this_property": ["r²SCAN+U single point (20 atoms, 72 k-points, spin-polarised, light settings): 54 s on 16 vCPUs (Intel Xeon).", "r²SCAN+U single point with exchange couplings (20 atoms, 64 k-points, spin-polarised): 15 min on 16 vCPUs (Intel Xeon).", "UppASD, classical Heisenberg Monte Carlo temperature scan with the model's ground state and spin waves (8 spins and 1,188 couplings per cell, supercells of some thousands of spins): 16 s on 16 vCPUs (Intel Xeon).", "Together these used 4.2 vCPU-hours."]}}